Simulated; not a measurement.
{"formula": "BaSrYNbO6", "space_group": "P-1", "property": "Seebeck coefficient against doping and temperature", "of": {"carriers": "electrons"}, "method": {"name": "Boltzmann equation at a constant relaxation time, on HSE06's bands with spin–orbit coupling, as our own script fitted them to its levels and r²SCAN's", "program": "The DFT code and BoltzTraP2 26.3.1", "known_error": "In our only tests with gaps over 1 eV in r²SCAN, on three oxides and TiCoSb, whose gaps reach 2.2 eV, it fell short of all 14 measured coefficients, typically by a third. Our checks add no k-points between the lines that a note describes, so a value can occasionally be off by several times what they show, above all where many bands cross near an edge, as in a supercell."}, "notes": ["Each mass is that of one parabolic band with as many electrons and the same conductivity or Seebeck coefficient.", "The values without an axis are for grains of all orientations side by side. In so low a symmetry the axes are the conductivity's principal ones, which are found anew at each doping and temperature.", "While one sign of carrier conducts, the coefficient depends on how the relaxation time changes with energy, and not on its length. The second set of values has scattering in proportion to the density of states, which in doped crystals missed measurements by more, nearly always falling short, and sometimes had the wrong sign.", "Doping only moves the Fermi level in the static crystal's bands, which is crude at 10²¹ per cm³. Phonon drag and polarons are left out, and whether the crystal can be so doped or so heated isn't calculated.", "The remaining notes are on the crystal's structure and ground state.", "In a wide-gap oxide of Ti, V, Nb, Ta, Mo or W, the gap in r²SCAN is typically 0 to 15% below the measured edge of absorption, by our tests."], "caution": "Some of these results are doubtful; see the notes after them.", "values": {"net_doping_per_cm3": [1e+18, 1e+19, 1e+20, 1e+21], "seebeck_coefficient_microvolt_per_K": {"300 K": [-612, -415, -227, -82], "600 K": [-711, -513, -317, -140], "900 K": [-762, -564, -366, -178]}, "seebeck_coefficient_with_scattering_by_density_of_states_microvolt_per_K": {"300 K": [-508, -315, -154, -49], "600 K": [-639, -442, -252, -101], "900 K": [-705, -507, -312, -139]}, "seebeck_coefficient_by_axis_microvolt_per_K": {"best conducting": {"300 K": [-608, -412, -222, -71], "600 K": [-698, -500, -304, -125], "900 K": [-746, -548, -351, -163]}, "second": {"300 K": [-605, -408, -216, -74], "600 K": [-699, -501, -306, -134], "900 K": [-753, -555, -358, -173]}, "third": {"300 K": [null, null, null, -126], "600 K": [-786, -587, -389, -182], "900 K": [-814, -616, -416, -212]}}, "conductivity_over_relaxation_time_1e18_per_ohm_m_s": {"300 K": [0.031, 0.31, 3.1, 28], "600 K": [0.029, 0.29, 2.9, 27], "900 K": [0.027, 0.27, 2.7, 26]}, "conductivity_over_relaxation_time_by_axis_1e18_per_ohm_m_s": {"best conducting": {"300 K": [0.049, 0.48, 4.8, 40], "600 K": [0.042, 0.42, 4.2, 37], "900 K": [0.037, 0.37, 3.7, 34]}, "second": {"300 K": [0.038, 0.38, 3.8, 29], "600 K": [0.033, 0.33, 3.2, 28], "900 K": [0.029, 0.29, 2.9, 27]}, "third": {"300 K": [null, null, null, 15], "600 K": [0.012, 0.12, 1.3, 17], "900 K": [0.016, 0.16, 1.6, 18]}}, "fermi_level_above_the_conduction_band_bottom_eV": {"300 K": [-0.1, -0.04, 0.02, 0.14], "600 K": [-0.28, -0.16, -0.04, 0.12], "900 K": [-0.48, -0.3, -0.12, 0.09]}, "conductivity_mass_in_electron_masses": {"300 K": [0.9, 0.9, 0.91, 0.99], "600 K": [0.97, 0.97, 0.97, 1.0], "900 K": [1.0, 1.0, 1.0, 1.1]}, "seebeck_mass_in_electron_masses": {"300 K": [2.5, 2.5, 2.6, 2.9], "600 K": [2.7, 2.7, 2.7, 2.8], "900 K": [2.7, 2.7, 2.7, 2.6]}, "highest_power_factor_over_relaxation_time_1e10_W_per_m_K2_s": {"300 K": 20, "600 K": 54, "900 K": 83}, "doping_at_that_power_factor_per_cm3": {"300 K": 4e+20, "600 K": 1e+21, "900 K": 1e+21}, "seebeck_coefficient_at_that_power_factor_microvolt_per_K": {"300 K": -123, "600 K": -142, "900 K": -178}, "gap_of_these_bands_eV": 4.72}, "structure": {"cell": {"a": 5.917, "b": 5.917, "c": 8.355, "alpha": 89.8, "beta": 89.9, "gamma": 89.63}, "sites": [["Ba", "2i", 0.0051, 0.5111, 0.2501], ["Sr", "2i", 0.5017, 0.0177, 0.2496], ["Y", "1a", 0, 0, 0], ["Y", "1h", 0.5, 0.5, 0.5], ["Nb", "1b", 0, 0, 0.5], ["Nb", "1e", 0.5, 0.5, 0], ["O", "2i", 0.0631, 0.9779, 0.7351], ["O", "2i", 0.2118, 0.2596, 0.4852], ["O", "2i", 0.2386, 0.2904, 0.0116], ["O", "2i", 0.2621, 0.7925, 0.4565], ["O", "2i", 0.2964, 0.7661, 0.0425], ["O", "2i", 0.4539, 0.5432, 0.7648]], "relaxed_in": "r²SCAN", "starting_structure": "a calculated one from the Alexandria database"}, "ground_state": {"method": "r²SCAN", "program": "dft", "energy_above_hull_meV_per_atom": 13, "magnetic_order": "none"}, "notes_on_the_results": {"notes": ["The bands are r²SCAN's, corrected by a fit to HSE06's own levels at 40 k-points. Near the edges the fit misses a point that is left out of it by about 2 meV, on average.", "The bands have a gap of 4.72 eV, against a gap of 3.72 eV in r²SCAN with spin–orbit coupling.", "Within 0.3 eV of their bottom, the conduction bands have minima at Γ (one valley), at Γ (one valley, 0.06 eV higher), at Γ (one valley, 0.13 eV higher), at the zone-boundary point k = (0.5, 0.5, 0) (one valley, 0.18 eV higher) and further off at other points. Here k is in the reciprocal axes of the conventional cell. Valleys with a barrier of under 15 meV between them count as one. Where two bands cross, the interpolation can make the crossing look like a valley.", "The sums count the calculated bands' states within 1.2 eV of the band edges, with BoltzTraP2's limit on the Fermi function's argument (fd._FD_XMAX) set to 60. For the second set, our script finds the mean squared velocity at each energy in bins of 0.005 meV, on up to eight randomly shifted k-meshes.", "BoltzTraP2 interpolated the bands from 1,910 k-points that symmetry leaves distinct, and misses further points near the edges by about 1 meV. The crystal's lattice planes lie up to 8.4 Å apart, so each k-point near a band edge was put on a line of 12 across the zone, at right angles to those planes. As a check, the sums were repeated with lines of half as many, and with a Fourier series that is smoother from one line to the next, each time with other random shifts. That changes the given tables of Seebeck coefficients and conductivities by 3% or less, with a coefficient's size taken as at least 86 μV/K and at most 500. Any that it changes by over 5%, or doesn't give, is null, as is an axis's coefficient wherever its conductivity is. So is any mass or power factor that rests on one, or itself changes by over 10%, or whose best doping isn't settled.", "The highest power factor is sought among the dopings of 10¹⁷ to 10²¹ per cm³ that give the coefficient the carriers' own sign, and leave the Fermi level within 0.5 eV of the gap. At 900 K it is still rising at one of those limits."]}, "run_times": {"this_property": ["r²SCAN+SOC single point with band energies, 10 runs (20 atoms, 36 k-points): from 16 s (bands at 8 k-points) to 1.9 min (bands at 74 k-points) on 16 vCPUs, summing to 8.8 min.", "Gaussian-process model of a hybrid's correction to the bands, 3 runs: 4 to 7 s each on 4 vCPUs (AMD EPYC), summing to 16 s.", "HSE06+SOC single point with band energies, 3 runs (20 atoms, 18 k-points, light settings): from 70 s (bands at 12 k-points) to 1.9 min (bands at 9 k-points) on 32 vCPUs, summing to 5.0 min.", "r²SCAN+SOC single point with band energies, 15 runs (20 atoms, 36 k-points): from 52 s to 6.3 min (both of those: bands at 91 k-points) on 16 vCPUs (Intel Xeon), summing to 29 min.", "BoltzTraP2, band interpolation and Boltzmann transport, 3 runs (20 atoms, 23 bands): from 39 s (1,394 irreducible k-points) to 51 s (1,910 irreducible k-points) on 4 vCPUs (AMD EPYC), summing to 2.2 min.", "BoltzTraP2, band interpolation and search for valleys (20 atoms, 23 bands, 555 irreducible k-points): 9 s on 4 vCPUs (AMD EPYC).", "Together these used 13 vCPU-hours."]}}